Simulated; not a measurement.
{"formula": "ZrRhB4", "space_group": "Pbam", "property": "Bader charges", "method": {"name": "r²SCAN, with Bader's analysis of the density", "program": "our DFT code", "known_error": "In our tests on over 100 crystals, our DFT code's and VASP's mean charges of an element differed by 0.01 e in the median, and by about 0.3 e at most, in perchlorates, where our DFT code's match a calculation with all the electrons."}, "notes": ["Sites are numbered by element in the order of the structure's list, and are given only where an element's atoms differ by 0.05 e or more.", "A Bader charge is not an oxidation state: in a salt it's usually smaller, and in an alloy it also counts how the atoms share the space.", "Our own script averages the atoms' charges, and gives any maximum of the density on a bond between two like atoms of a non-metal or metalloid to those atoms.", "Electrons between the atoms, as in an electride, count as an atom's unless the density has a maximum there."], "values": {"mean_charges_e": {"Zr": 1.89, "Rh": -0.18, "B": -0.43}, "charges_of_unlike_sites_e": {"B1": -0.42, "B2": -0.48, "B3": -0.38, "B4": -0.43}, "mean_basin_volumes_Å3": {"Zr": 11.8, "Rh": 13.4, "B": 8.0}}, "structure": {"cell": {"a": 5.875, "b": 11.418, "c": 3.413}, "sites": [["Zr", "4g", 0.13, 0.1505, 0], ["Rh", "4g", 0.1423, 0.4061, 0], ["B", "4h", 0.0259, 0.6943, 0.5], ["B", "4h", 0.1163, 0.548, 0.5], ["B", "4h", 0.1298, 0.9682, 0.5], ["B", "4h", 0.2029, 0.8116, 0.5]], "relaxed_in": "r²SCAN", "starting_structure": "a calculated one from the Open Quantum Materials Database"}, "ground_state": {"method": "r²SCAN", "program": "our DFT code", "energy_above_hull_meV_per_atom": 60, "magnetic_order": "none"}, "run_times": {"this_property": ["Our DFT code, r²SCAN single point with Bader charges (24 atoms, 360 k-points): 16 s on 16 vCPUs (AMD EPYC)."]}}